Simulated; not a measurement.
{"formula": "DyPdIn", "space_group": "P-62m", "property": "electric field gradients and quadrupole couplings", "method": {"name": "r²SCAN", "program": "our DFT code", "known_error": "In our tests on 74 crystals, 83 quadrupole couplings of various elements lay typically 10% from the measured ones, and within 25% four times in five, though small ones can be far off."}, "notes": ["The gradients are for atoms at rest. Vzz is the tensor's principal value of largest size. A coupling is the size of eQVzz/h, for the isotope's tabulated quadrupole moment Q (Stone, IAEA, INDC(NDS)-0833, 2021). A site's number counts its element's sites in the structure's order.", "Spin–orbit coupling is left out, which can move the gradients at and beside In. In our tests it moved some heavy elements' by next to nothing, and Bi's in Bi₂Se₃ by over half.", "In our tests on five metals of lanthanides with 4f in the core, each relaxed in both codes, our DFT code's and VASP's gradients at atoms other than the lanthanide and Pt differed by up to a quarter, and small ones and their asymmetries by more.", "Any hyperfine field from the 4f moments of Dy is left out.", "The remaining notes are on the crystal's structure and ground state.", "Dy is calculated as trivalent, with its 4f electrons held in the core, so their moment and levels are left out. Its PAW file is pslibrary's, regenerated with an added f projector that was set by agreement with VASP."], "caution": "Some of these results are doubtful; see the notes after them.", "values": {"sites": {"Dy": {"Vzz_1e21_V_per_m2": null}, "Pd1": {"Vzz_1e21_V_per_m2": 4.49, "asymmetry": 0.0, "isotope": "105Pd", "quadrupole_coupling_size_MHz": 71.6, "highest_NQR_line_MHz": 21.5}, "Pd2": {"Vzz_1e21_V_per_m2": 15.9, "asymmetry": 0.0, "isotope": "105Pd", "quadrupole_coupling_size_MHz": 254, "highest_NQR_line_MHz": 76.1}, "In": {"Vzz_1e21_V_per_m2": -5.98, "asymmetry": 0.45, "Vzz_axis": "at right angles to c", "isotope": "115In", "quadrupole_coupling_size_MHz": 112, "highest_NQR_line_MHz": 18.3}}}, "structure": {"cell": {"a": 7.681, "c": 3.797}, "sites": [["Dy", "3f", 0.4079, 0, 0], ["Pd", "1a", 0, 0, 0], ["Pd", "2d", "1/3", "2/3", 0.5], ["In", "3g", 0.7403, 0, 0.5]], "relaxed_in": "r²SCAN", "starting_structure": "a calculated one from the Open Quantum Materials Database"}, "ground_state": {"method": "r²SCAN", "program": "our DFT code", "energy_above_hull_meV_per_atom": 0, "magnetic_order_without_4f_moments": "none"}, "notes_on_the_results": {"notes": ["In 10²¹ V/m², Vzz comes out as +4.69 (asymmetry 0.51) at Dy. That isn't given as a value, since the 4f electrons are frozen as a round shell, which leaves out their own gradient.", "By Löwdin's projections, In's p orbital along the axis of Vzz holds 0.88 electrons, and the two across it 0.76 each on average. These counts move charge from anions to cations, so they compare only between sites with like neighbours, and to about 0.03 electron. In our tests an imbalance of under 0.2 electron followed the gradient poorly.", "The gradient at Pd1 and Pd2 is what is left of large parts that cancel. In our repeats of gradients over 0.3 × 10²¹ V/m² that passed our other checks, our DFT code's and VASP's sizes differed by over a quarter at 3 of 36 sites of Pd and 12 of 55 of Pt.", "At Pd1 and Pd2, a coarser mesh of k-points may change the gradient by up to a quarter, or by 0.04 × 10²¹ V/m² where it is small.", "The remaining notes are on the crystal's structure and ground state.", "Learned potentials relaxed some other structures of this formula and put them higher, and DFT didn't calculate them, so one may still be lower."]}, "run_times": {"this_property": ["Our DFT code, r²SCAN single point with electric field gradients (9 atoms, 2,662 k-points): 27 s on 16 vCPUs (AMD EPYC).", "Our DFT code, r²SCAN single point with electric field gradients (9 atoms, 1,377 k-points): 56 s on 4 vCPUs (AMD EPYC).", "Our DFT code, r²SCAN single point (9 atoms, 637 k-points): 44 s on 4 vCPUs (AMD EPYC).", "Together these used 14 vCPU-minutes."]}}